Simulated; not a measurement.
{"fragment": "NbH2Cp", "formula": "NbC5H7", "abbreviations": {"Cp": "cyclopentadienyl, C5H5"}, "face": "NbSi₂(10-12)", "about": "Part of a network of reactions for the thermal atomic layer deposition of NbSi2 on itself. The slab was cut from the crystal at rev-vdW-DF2's lattice (a = 4.810, c = 6.607 Å), and is 7.6 Å thick, with its lowest 52% of atoms held and Si outermost. In rev-vdW-DF2 it had the lowest surface energy, by only 1 to 3%, of 24 endings of 6 low-index faces that aren't polar, each in its smallest cell, at chemical potentials midway between those of the film's equilibria with its two neighbouring solids. In rev-vdW-DF2's tests of this slab with Cl, CO and an adatom, a finer k-mesh than the energies' moved an energy of adsorption by up to 0.006 eV (0.5%), a wider cell (where the site was the same) by 0.01 eV (1.0%), and more held layers by 0.03 eV (2.5%), where the percentages are of those energies' mean size.", "method": "Plane-wave PAW DFT. rev-vdW-DF2 made the structures and vibrations, from starts that learned potentials proposed, and r²SCAN+rVV10, optB88-vdW and RPBE are single points on those structures. optB88-vdW is close kin to rev-vdW-DF2, so their agreement shows little, and RPBE has no dispersion, so it binds large fragments too weakly. A star marks what is adsorbed. Each fragment is alone in its cell on a clean face, where a film that grows is crowded and rough. Energies are electronic, with no zero-point energy unless they say so. The slab is Nb27Si60, with its lowest 45 atoms held, in a cell of 1.53 nm² by 25 Å, with a dipole correction. Its k-mesh is 2×2 shifted for structures and 3×3 shifted for energies, which are extrapolated from a Gaussian smearing of 0.2 eV. Each energy had a search for lower electronic states. rev-vdW-DF2's also tested for a magnet, and the other methods have spin only where it found one. Free molecules and solids were relaxed in rev-vdW-DF2 too, in cells and meshes of their own, and each method has one cutoff for them and the slab. Atoms count as bonded within 1.22 times the sum of their covalent radii plus 0.1 Å, and hollows of different stacking aren't told apart. Wavenumbers are with the slab held still, so by the reduced mass the stretch of a bond to one of its atoms is too low, by up to about half where that atom is much the lighter.", "search": "The learned potential PET-MAD relaxed 112 starts, which were made by docking it at random sites. It then tried 96 changes to the lowest. Another learned potential relaxed 144 more starts. DFT relaxed 5 of the proposed structures.", "known_errors": ["Against 9 binding energies of H, O and small molecules on Ru, Rh and Ir, derived from measurements, the mean absolute error was 0.33 eV (29% of the mean size) in rev-vdW-DF2, 0.49 (43%) in r²SCAN+rVV10, 0.33 (29%) in optB88-vdW and 0.29 (25%) in RPBE. In rev-vdW-DF2, all of them were too strong. RPBE's error is mostly that of NH₃ and two alkanes, which it binds too weakly or not at all. In rev-vdW-DF2, 7 differences between them of over 0.2 eV (0.61 on average) were 25% off, and 100% had the right sign. So rev-vdW-DF2 missed our pass mark (0.2 eV and 25%, with differences under 50% off and 85% right in sign). Trends between faces are barely tested. No measured case had a halogen, a precursor or a large ligand, or was on Mo or a compound.", "In all 26 whole reactions that were checked against tabulated enthalpies (of metal halides, carbonyls and RuO₄), all four methods put the way from the gaseous precursor to the film too far uphill, by a mean 1.6 to 1.9 eV a molecule (47% to 57% of the mean size). Their spread doesn't show this error, and how it's shared among the steps is unknown.", "A random 75 early fragments were searched again, about three times as hard and from another seed. In rev-vdW-DF2 that found a state over 0.1 eV lower (3% of a mean formation energy) in 6 of them, by at most 0.8 eV. The larger ones among them had had about 50 to 65 starts on PET-MAD, where later ones have 112."], "first_starts_that_became_something_else_on_PET-MAD": {"NbH(Cp)* + H*": 4, "NbH3(cyclo[CCHCHCHCH])*": 2}, "formation_energy_eV": {"reaction": "Nb(solid) + 5 CH4(g) → NbH2(Cp)* + 6.5 H2(g)", "rev-vdW-DF2": 2.65, "r²SCAN+rVV10": 3.04, "optB88-vdW": 2.69, "RPBE": 4.25, "range": "1.60 eV, 51% of their mean size (0.39 eV without RPBE)", "signs": "agree"}, "in_rev-vdW-DF2": {"bonded": "Nb to 3 Nb and 3 Si; H to 2 Nb (×2)", "bonds_to_the_slab_Å": {"Nb1–Si(s)": [2.51, 2.61, 2.84], "Nb1–Nb(s)": [2.96, 3.26, 3.44], "H12–Nb(s)": [1.95, 2.24], "H13–Nb(s)": [1.98, 2.17]}, "own_bonds_Å": {"Nb1–C2": 2.41, "Nb1–C4": 2.4, "C2–C4": 1.43, "Nb1–C6": 2.4, "C4–C6": 1.42, "Nb1–C8": 2.39, "C6–C8": 1.43, "Nb1–C10": 2.4, "C2–C10": 1.43, "C8–C10": 1.43, "Nb1–H12": 1.9, "Nb1–H13": 2.02}, "bader_charge_e": -0.04, "bader_charges_e": {"Nb1": 1.24, "C2": -0.14, "C4": -0.13, "C6": -0.12, "C8": -0.14, "C10": -0.14}, "work_function_eV": {"clean": 4.98, "with_it": 4.36}, "d_band_centre_of_the_bonded_atoms_when_clean_eV": 0.61, "largest_move_of_a_slab_atom_Å": 1.54, "wavenumbers_cm-1": "42 65 71 128 161 191 323 345 351 496 591 596 700 795 804 813 820 825 882 891 993 998 1011 1047 1052 1087 1106 1182 1245 1346 1352 1369 1410 1414 3132 3137 3148 3150 3159", "poses_and_their_eV_above_it_on_the_structures_mesh": [["Nb to 3 Nb and 3 Si; H to 2 Nb (×2)", 0.0], ["Nb to 2 Nb and 4 Si; H to 1 Nb (×2)", 0.18], ["Nb to 2 Nb and 3 Si; H to 1 Si; H to 1 Nb", 0.77]], "structure_Å": "Nb1 0.00 0.00 0.69; C2 -1.31 0.29 2.69; H3 -2.40 0.37 2.72; C4 -0.39 1.38 2.61; H5 -0.65 2.42 2.48; C6 0.93 0.85 2.73; H7 1.85 1.43 2.70; C8 0.83 -0.57 2.86; H9 1.66 -1.26 2.98; C10 -0.56 -0.91 2.84; H11 -0.97 -1.92 2.93; H12 1.81 0.43 0.35; H13 -0.05 1.83 -0.15; Si(s) 0.65 -0.83 -1.95; Nb(s) 1.62 1.62 -1.19; Nb(s) -1.71 -2.00 -1.23; Nb(s) 2.89 -1.21 -0.71; Si(s) -2.34 0.25 -0.19; Si(s) 0.54 -2.47 0.04; Nb(s) -1.50 2.71 -1.51"}, "notes_on_the_results": {"doubts": ["It moves an atom of the slab by 1.54 Å, so it doesn't simply lie on the face as that was cut."]}, "run_times": ["a search for a fragment's poses with the learned potential PET-MAD (100 atoms): 2,174 s on 16 vCPUs (Intel Xeon).", "relaxations with a learned potential, and not DFT (100 atoms): 27 s on one shared H100.", "rev-vdW-DF2 relaxation of a slab, 6 runs (87 to 100 atoms): 33 to 881 s each on 16 vCPUs (AMD EPYC, Intel Xeon).", "rev-vdW-DF2 single point on a slab, with a search for lower electronic states, 3 runs (87 to 100 atoms): 16 to 452 s each on 16 vCPUs (AMD EPYC, Intel Xeon).", "r²SCAN+rVV10 single point on a slab, with a search for lower electronic states, 2 runs (87 to 100 atoms): 89 to 241 s each on 16 vCPUs (AMD EPYC, Intel Xeon).", "optB88-vdW single point on a slab, with a search for lower electronic states, 2 runs (87 to 100 atoms): 48 to 158 s each on 16 vCPUs (AMD EPYC, Intel Xeon).", "RPBE single point on a slab, with a search for lower electronic states, 2 runs (87 to 100 atoms): 24 to 83 s each on 16 vCPUs (AMD EPYC, Intel Xeon).", "rev-vdW-DF2 force constants of an adsorbate by finite differences in the DFT code, 3 runs (100 atoms): 332 to 658 s each on 16 vCPUs (AMD EPYC, Intel Xeon)."]}